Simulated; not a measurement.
{"formula": "CuCdAlS3", "space_group": "Cm", "property": "quasiparticle band gap", "method": {"name": "G₀W₀ from r²SCAN with the DFT code's correction for the incomplete basis, without phonons or spin–orbit coupling, but for the values that name the coupling", "program": "The DFT code, with the basis correction from", "known_error": "In our tests on 40 compounds of Cu, G₀W₀ from r²SCAN with the basis correction and the self-energy's diagonal alone missed 26 measured band gaps by 0.3 eV on average (by 14% in the median) and by 0.8 at worst, and was too wide in 6 and too narrow in 20. It lay from 0.19 eV below to 0.78 eV above the 14 measured optical gaps, which excitons can lower, and differed from them by 7% in the median. Spin–orbit coupling was included in those tests."}, "notes": ["For the gap with spin–orbit coupling, each band edge is moved as the coupling moves it in r²SCAN.", "Excitons absorb light below this gap: by some tens of meV in a covalent semiconductor, by up to several tenths of an eV in an oxide, and by 1 to 4 eV where molecular ions or separate groups, such as NO₂⁻ or VO₄³⁻, hold them.", "Coordinates of k are in the reciprocal axes of the conventional cell."], "caution": "Some of these results are doubtful; see the notes after them.", "values": {"band_gap_eV": 2.05, "gap_type": "direct, or nearly so", "valence_top_at": "Γ", "conduction_bottom_at": "Γ", "least_direct_gap_eV": 2.05, "numerical_error_eV": 0.25, "quasiparticle_weight_at_valence_top": 0.72, "quasiparticle_weight_at_conduction_bottom": 0.8, "gap_between_the_same_states_in_r²SCAN_eV": 1.09, "gap_between_the_same_states_with_bare_exchange_eV": 10.5, "band_gap_with_spin_orbit_eV": 2.04, "least_direct_gap_with_spin_orbit_eV": 2.04}, "structure": {"cell": {"a": 12.811, "b": 3.834, "c": 5.531, "beta": 115.36}, "sites": [["Cu", "2a", 0, 0, 0], ["Cd", "2a", 0.331, 0, 0.3161], ["Al", "2a", 0.6573, 0, 0.632], ["S", "2a", 0.1497, 0, 0.8632], ["S", "2a", 0.5083, 0, 0.2315], ["S", "2a", 0.8283, 0, 0.6111]], "relaxed_in": "r²SCAN", "starting_structure": "a calculated one, made by putting other elements into a structure from the Materials Project or the Crystallography Open Database and relaxing it with the learned potential PET-OMat"}, "ground_state": {"method": "r²SCAN", "program": "dft", "energy_above_hull_meV_per_atom": 28, "band_gap_eV": 1.08, "magnetic_order": "none"}, "notes_on_the_results": {"notes": ["Other k-points, in another valley or along a flat band, lie so near an edge in energy that whether the gap is direct is too close to tell. Taken at face value, the valence band is 0.01 eV lower at the zone-boundary point k = (1, 0, 0) than at Γ.", "On 135 k-points, with the screening and the empty bands cut off at 100 eV, G₀W₀'s gap is an unconverged 1.54 eV between the final edge states. Extrapolating the mesh, from 72 and 135 points, changes that by +0.01 eV. The DFT code's own correction for the incomplete basis, taken from two further runs on that finer mesh, one without it and one with it and with the program's own choice of bands and screening cutoff, changes it by +0.50 eV. The numerical error is about ±0.25 eV, mostly from the basis. The basis's share of that error isn't measured for this crystal, but is taken as 40% of the correction, and at least 0.25 eV.", "The compact d levels of Cu converge very slowly with the basis in GW, so where they form a band edge, the gap rests on the DFT code's correction for that basis, and may be off by a few tenths of an eV.", "Spin–orbit coupling changes r²SCAN's gap by under 0.02 eV.", "As is usual, this G₀W₀ takes only the self-energy's diagonal, and linearises the quasiparticle equation. The weights Z are from the runs without the basis correction.", "The DFT code gives the quasiparticle levels and their correction for the basis, and our own scripts extrapolate them in k-points and interpolate them onto a denser mesh of k-points."]}, "run_times": {"this_property": ["G₀W₀@r²SCAN quasiparticle energies with their ground state, 2 runs (6 atoms, 309 bands, 100 eV screening cutoff): 12 s (72 k-points) and 24 s (135 k-points) on 16 vCPUs (AMD EPYC).", "r²SCAN single point with band energies (6 atoms, 64 k-points, bands at 58 k-points): 16 s on 4 vCPUs (Intel Xeon).", "G₀W₀@r²SCAN quasiparticle energies without the basis correction, with their ground state (6 atoms, 135 k-points, 309 bands, 100 eV screening cutoff): 8.8 min on 4 vCPUs (Intel Xeon).", "G₀W₀@r²SCAN quasiparticle energies with the basis correction, with their ground state (6 atoms, 135 k-points, 193 bands, 100 eV screening cutoff): 6.8 min on 4 vCPUs (Intel Xeon).", "r²SCAN+SOC single point with band energies (6 atoms, 64 k-points, with a search for the band edges over many further k-points): 3 s on one H100 GPU.", "r²SCAN single point with band energies (6 atoms, 64 k-points, bands at 1 k-point): 11 s on 4 vCPUs (AMD EPYC 7R43).", "Together these used 74 vCPU-minutes and 3 s of an H100."]}}